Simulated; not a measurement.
{"formula": "Ca2Ir2Cu", "space_group": "Immm", "property": "electron–phonon coupling and superconductivity", "method": {"name": "Harmonic phonons and their coupling to the electrons by linear response in PBEsol, with spin–orbit coupling, and then the isotropic Eliashberg equations, with an assumed μ* of 0.13, the conventional value (arXiv:cond-mat/9604124), which we take at the phonons' root mean square energy", "program": "dft", "known_error": "In our tests on 11 heavy superconductors it gave 0.4 to 3.4 times the measured transition temperatures, and typically 0.8 times."}, "notes": ["The mesh of phonons stands for a supercell 13 Å wide. The electrons' smearing of 0.4 eV, with which the phonons were calculated, can hide a weak charge-density wave. For the sums over the Fermi surface, the phonons and their coupling were interpolated onto a much denser mesh.", "A transition temperature of zero means that none was found down to 0.1 K.", "It's in PBEsol since we don't run r²SCAN's linear response with spin–orbit coupling."], "caution": "Some of these results are doubtful; see the notes after them.", "values": {"electron_phonon_coupling_lambda": 0.27, "lambda_by_the_element_that_moves": {"Ca": 0.04, "Ir": 0.19, "Cu": 0.04}, "three_lowest_branches_share_of_lambda_percent": 37, "most_strongly_coupled_share_of_the_zone_that_gives_half_of_lambda_percent": 26, "superconducting_temperature_K": 0.0, "superconducting_temperature_at_other_mu_star_K": {"0.10": 0, "0.16": 0}, "superconducting_temperature_anisotropic_K": 0.0, "sommerfeld_coefficient_with_phonon_enhancement_mJ_per_K2_per_mol_of_formula_units": 6.3, "states_of_both_spins_at_fermi_level_per_eV_per_atom": 0.42, "plasma_energy_eV": 4.1, "root_mean_square_fermi_speed_1e6_m_per_s": 0.55, "coupling_weighted_logarithmic_mean_phonon_energy_meV": 12, "coupling_weighted_root_mean_square_phonon_energy_meV": 14, "lambda_times_mean_square_phonon_energy_meV2": 55, "phonon_energy_below_which_half_of_lambda_lies_meV": 12, "highest_phonon_energy_meV": 31}, "structure": {"cell": {"a": 4.446, "b": 5.031, "c": 8.973}, "sites": [["Ca", "4i", 0, 0, 0.3075], ["Ir", "4g", 0, 0.2561, 0], ["Cu", "2b", 0, 0.5, 0.5]], "relaxed_in": "r²SCAN", "starting_structure": "a calculated one from the Alexandria database"}, "ground_state": {"method": "r²SCAN", "program": "dft", "energy_above_hull_meV_per_atom": 1, "magnetic_order": "none"}, "notes_on_the_results": {"notes": ["The values aren't for the structure given, but for the one to which it relaxes again in PBEsol without spin–orbit coupling, where its volume is 2.2% smaller.", "With an eighth of the points on the mesh for the Fermi surface, λ comes out 3% higher. The full mesh's density of states is within 3% of the converged one. The phonons' own mesh wasn't refined. At q = (0, 0.5, 0.5) and q = (0.5, 0, 0.5) in the reciprocal axes of the cell that is given, where a distortion would double the primitive cell, the phonons are merely interpolated, so an instability there could be missed."]}, "run_times": {"this_property": ["PBEsol single point, 2 runs (5 atoms): 7 s (96 k-points) and 18 s (864 k-points) on 4 vCPUs (Intel Xeon).", "PBEsol relaxation (5 atoms, 432 k-points, 5 steps): 22 s on 4 vCPUs (Intel Xeon).", "PBEsol+SOC DFPT electron–phonon coupling with its ground state, Boltzmann resistivity and Eliashberg equations (5 atoms, 432 k-points, 16-point q-mesh, 8,192-point fine k- and q-mesh): 2.5 h on 60 vCPUs (Intel Xeon).", "Together these used 147 vCPU-hours."]}}